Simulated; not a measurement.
{"formula": "Ca2CrN3", "space_group": "P-1", "property": "electric field gradients and quadrupole couplings", "method": {"name": "r²SCAN", "program": "dft", "known_error": "In our tests on 74 crystals, 83 quadrupole couplings of various elements lay typically 10% from the measured ones, and within 25% four times in five, though small ones can be far off."}, "notes": ["The gradients are for atoms at rest. Vzz is the tensor's principal value of largest size. A coupling is the size of eQVzz/h, for the isotope's tabulated quadrupole moment Q (Stone, IAEA, INDC(NDS)-0833, 2021). A site's number counts its element's sites in the structure's order."], "caution": "Some of these results are doubtful; see the notes after them.", "values": {"sites": {"Ca1": {"Vzz_1e21_V_per_m2": 2.51, "asymmetry": 0.69, "isotope": "43Ca", "quadrupole_coupling_size_MHz": 2.47, "highest_NQR_line_MHz": 0.503}, "Ca2": {"Vzz_1e21_V_per_m2": 1.98, "asymmetry": 0.71, "isotope": "43Ca", "quadrupole_coupling_size_MHz": 1.96, "highest_NQR_line_MHz": 0.397}, "Cr": {"Vzz_1e21_V_per_m2": -4.88, "asymmetry": 0.93, "isotope": "53Cr", "quadrupole_coupling_size_MHz": 17.7, "highest_NQR_line_MHz": 10.0}, "N1": {"Vzz_1e21_V_per_m2": 2.59, "asymmetry": 0.67, "Vzz_axis": "at 87° to its shortest bond (to Cr)", "isotope": "14N", "quadrupole_coupling_size_MHz": 1.28, "highest_NQR_line_MHz": 1.18}, "N2": {"Vzz_1e21_V_per_m2": 1.69, "asymmetry": 0.9, "Vzz_axis": "at 50° to its shortest bond (to Cr)", "isotope": "14N", "quadrupole_coupling_size_MHz": 0.833, "highest_NQR_line_MHz": 0.813}, "N3": {"Vzz_1e21_V_per_m2": 2.72, "asymmetry": 0.53, "Vzz_axis": "at 90° to its shortest bond (to Cr)", "isotope": "14N", "quadrupole_coupling_size_MHz": 1.34, "highest_NQR_line_MHz": 1.19}}}, "structure": {"cell": {"a": 5.528, "b": 5.698, "c": 6.299, "alpha": 72.66, "beta": 67.86, "gamma": 63.79}, "sites": [["Ca", "2i", 0.0883, 0.186, 0.1749], ["Ca", "2i", 0.3436, 0.5522, 0.301], ["Cr", "2i", 0.3546, 0.0592, 0.6885], ["N", "2i", 0.1083, 0.3658, 0.7456], ["N", "2i", 0.3093, 0.9001, 0.4922], ["N", "2i", 0.406, 0.8289, 0.9248]], "relaxed_in": "r²SCAN", "starting_structure": "a measured one from the Crystallography Open Database"}, "ground_state": {"method": "r²SCAN", "program": "dft", "energy_above_hull_meV_per_atom": 0, "magnetic_order": "none"}, "notes_on_the_results": {"notes": ["By Löwdin's projections, N1's p orbital along the axis of Vzz holds 1.34 electrons, and the two across it 1.41 each on average; N2's p orbital along the axis of Vzz holds 1.33 electrons, and the two across it 1.42 each on average; N3's p orbital along the axis of Vzz holds 1.31 electrons, and the two across it 1.39 each on average. These counts move charge from anions to cations, so they compare only between sites with like neighbours, and to about 0.03 electron. So small an imbalance says little about the gradient.", "Where the asymmetry is near 1, Vzz's sign and axis say little.", "The remaining notes are on the crystal's structure and ground state.", "At its size, the gap in r²SCAN is typically 20 to 40% too narrow, by our tests, and can be under half the real one."]}, "run_times": {"this_property": ["r²SCAN single point with electric field gradients (12 atoms, 280 k-points): 5 s on 16 vCPUs (AMD EPYC).", "r²SCAN single point (12 atoms, 280 k-points): 9 s on 16 vCPUs (AMD EPYC).", "Together these used 3.7 vCPU-minutes."]}}